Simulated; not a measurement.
{"formula": "LaFeO3", "space_group": "Pnma", "property": "the band gap in the modified Becke–Johnson potential, a semilocal stand-in for a hybrid", "method": {"name": "the mBJ potential, starting from the crystal as relaxed in r²SCAN+U (U = 2.5 eV on Fe)", "program": "VASP 6.6.1", "in_general": "Tran and Blaha's potential (2009) is made for gaps. It is self-consistent on the ground state's structure and magnetic order, without spin–orbit coupling. In our tests against measured gaps, it erred by 0.2 eV without bias for 29 common s–p semiconductors, where r²SCAN was 0.55 too low. mBJ averaged 0.7 too low for wide-gap insulators, 0.4 for empty d shells and 1.3 for copper(I). Open d shells can be far off. VASP gives the potential and its levels, and our own scripts find the band edges."}, "values": {"band_gap_in_mBJ_in_eV": null, "excess_of_the_least_direct_gap_over_the_band_gap_in_mBJ_in_eV": null}, "structure": {"cell": {"a": 5.588, "b": 7.869, "c": 5.557}, "sites": [["La", "4c", 0.0328, 0.25, 0.4928], ["Fe", "4a", 0, 0, 0], ["O", "4c", 0.4838, 0.25, 0.5769], ["O", "8d", 0.2154, 0.541, 0.716]], "relaxed_in": "r²SCAN+U (U = 2.5 eV on Fe)", "starting_structure": "a measured one from the Crystallography Open Database"}, "notes_on_the_results": {"notes": ["Band gap in mBJ, by VASP, on the structure and in the magnetic order that r²SCAN+U gave: not settled, since its levels did not come out the same twice. On its self-consistent mesh alone it had a gap of 2.66 eV, which can't be trusted and isn't counted."]}, "run_times": {"this_calculation": ["VASP, mBJ ground state and band-edge search, including its r²SCAN start, with its SCF unconverged (20 atoms, 36 k-points, spin-polarised): 2.5 h on 16 vCPUs (AMD EPYC)."]}}